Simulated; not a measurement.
{"formula": "BiAl2S4", "space_group": "P4/nnc", "property": "surface energy and band edges", "of": {"face": "(1 0 0)", "termination": "2 S, with BiAl2 at 1.21 Å beneath it as cut"}, "method": {"name": "r²SCAN on a slab, with HSE06 for the band edges that are marked so", "program": "dft", "known_error": "In our tests on ten faces, ionisation energies were on average 0.4 eV off in HSE06 and 0.8 in r²SCAN, and up to 1.1 and 1.7 too low (MgO), and seven faces' affinities 0.3 and 0.4 eV off on average, and up to 0.9 and 1.2; the surface energy is untested."}, "notes": ["The band edges are the crystal's own, and leave out the face's states in the gap.", "The cut breaks 4.4 Bi–S (2.85 Å) bonds per nm², for the two new faces together.", "The slab is bare and stoichiometric. A learned potential (PET-OMat) chose its cut and starting positions, from which r²SCAN relaxed it, with its middle held. A reconstruction may have been missed.", "The remaining notes are on the crystal's structure and ground state.", "Without spin–orbit coupling, the gap in r²SCAN of a compound of Pb, Bi or Po can be far wider than the real one, as it is in PbTe and Bi₂Te₃.", "With spin–orbit coupling a gap in r²SCAN is usually too narrow, so it needn't be nearer the real one than the gap without."], "values": {"surface_energy_J_per_m2": 0.29, "ionisation_energy_eV": 6.89, "electron_affinity_eV": 3.92, "ionisation_energy_hse06_eV": 7.17, "electron_affinity_hse06_eV": 3.8, "gap_at_face_eV": 2.06, "filled_surface_states_above_valence_top_eV": 0.35, "empty_surface_states_below_conduction_bottom_eV": 0.56, "tensile_surface_stress_averaged_over_directions_N_per_m": 0.3, "outer_atoms_move_out_from_slab_middle_A": {"S": {"least": -0.17, "greatest": 0.02}}}, "structure": {"origin_choice": 2, "cell": {"a": 7.621, "c": 11.944}, "sites": [["Bi", "4e", 0.25, 0.25, 0.1188], ["Al", "4c", 0.25, 0.75, 0.75], ["Al", "4d", 0.25, 0.75, 0], ["S", "16k", 0.0895, 0.5944, 0.6251]], "relaxed_in": "r²SCAN", "starting_structure": "a calculated one from the Materials Project", "slab": {"atoms": 84, "thickness_A": 22.9, "surface_cell": {"a": 7.62, "b": 11.94, "gamma": 90.0}}}, "ground_state": {"method": "r²SCAN", "program": "dft", "energy_above_hull_meV_per_atom": 0, "magnetic_order": "none"}, "notes_on_the_results": {"notes": ["The values leave out spin–orbit coupling, which takes the crystal's gap from 2.97 to 2.01 eV, and can move both band edges."]}, "run_times": {"this_property": ["The learned potential PET-OMat, first guess at the structure, which DFT may not use (28 atoms): 10 s on 4 vCPUs (AMD EPYC).", "The learned potential PET-OMat, screening and relaxations of candidate slabs, 4 runs: from 66 s (at most 128 atoms, 1 face) to 8.8 min (at most 128 atoms, 13 faces) on 16 vCPUs, summing to 19 min.", "r²SCAN relaxation in a fixed cell, 6 runs (cell with vacuum): from 36 s (56 atoms, 6 k-points, 6 steps) to 90 s (84 atoms, 6 k-points, 9 steps) on 16 vCPUs (AMD EPYC), summing to 5.9 min.", "r²SCAN single point, 9 runs (cell with vacuum): from 18 s (56 atoms, 2 k-points) to 45 s (84 atoms, 6 k-points) on 16 vCPUs (AMD EPYC), summing to 4.2 min.", "r²SCAN single point, 3 runs (28 atoms): from 26 s (24 k-points) to 29 s (20 k-points) on 4 vCPUs (AMD EPYC), summing to 82 s.", "r²SCAN single point with band energies, 3 runs (84 atoms, cell with vacuum): from 73 s (4 k-points, bands at 14 k-points) to 82 s (6 k-points, bands at 17 k-points) on 16 vCPUs (AMD EPYC), summing to 3.9 min.", "r²SCAN single point with band energies (28 atoms, 18 k-points, bands at 1 k-point): 17 s on 4 vCPUs (AMD EPYC).", "HSE06 single point with band energies (28 atoms, 18 k-points, bands at 4 k-points): 28 s on 32 vCPUs (AMD EPYC).", "HSE06 single point, 3 runs (56 atoms, cell with vacuum): from 18 min to 25 min (both of those: 4 k-points) on 16 vCPUs (AMD EPYC), summing to 64 min.", "Together these used 26 vCPU-hours.", "These runs were for 3 cuts of its faces together."]}}